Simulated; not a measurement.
{"series": "Ions by the loss of allyl from Ir(allyl)ₙ, in the gas", "what_changes": "the number of allyl ligands, n", "about": "These values are gathered from the members' own records, and the series may have further members that aren't given here. A pair of members is compared in the methods that have both. The methods disagree on it if two put it in opposite orders, each by more than any stated margin, and it's otherwise too close to tell if one is within that margin. Signs are counted likewise. A percentage is null where the mean size is within the margin. Agreement between methods doesn't show that they're right.", "quantities": [{"quantity": "the threshold at 0 K of dissociative attachment, with the electron on what is lost, in eV", "methods_and_checks": ["A threshold is the least energy that an electron has to bring for the parts at rest, with no barrier or resonance calculated, and a negative one means that the step gives out energy. Single points in PySCF, in a triple-zeta basis with diffuse functions (quadruple zeta for CCSD(T)), on ωB97X-D3(BJ) structures, with a shared spin–orbit shift and, unless the value is vertical, zero-point energy. A member may never have been made. Each ion has the lowest form that any start reached. Other isomers weren't searched for, and may lie lower. Thresholds of attachment aren't checked against measurements."], "members": [{"member": "e⁻ + Ir(allyl) → Ir + allyl⁻", "note": "ωB97M-V is 0.37 eV from CCSD(T) for this value, so the main value is unsure. The spin–orbit shift, which is only rough for a transition metal's ions, is 0.53 eV for this value.", "ωB97M-V": 2.43, "PBE0-D3(BJ)": 2.6, "r²SCAN-D4": 2.74, "B2GP-PLYP-D3(BJ)": 2.89, "CCSD(T)": 2.8}, {"member": "e⁻ + Ir(allyl)2 → Ir(allyl) + allyl⁻", "ωB97M-V": 3.2, "PBE0-D3(BJ)": 3.23, "r²SCAN-D4": 3.29, "B2GP-PLYP-D3(BJ)": 3.12, "CCSD(T)": 3.07}], "agreement": {"margin": 0.05, "all methods": {"on_each_member's_sign": {"agree": 2, "disagree": 0}, "on_each_pair's_order": {"agree": 1, "disagree": 0}}, "PBE0-D3(BJ) against ωB97M-V": {"on_each_member's_sign": {"agree": 2, "disagree": 0}, "on_each_pair's_order": {"agree": 1, "disagree": 0}, "mean_difference": 0.1, "mean_absolute_difference_as_percent_of_the_mean_size": 3.6, "mean_absolute_difference_in_changes_between_members_as_percent_of_their_mean_size": 18.2}, "r²SCAN-D4 against ωB97M-V": {"on_each_member's_sign": {"agree": 2, "disagree": 0}, "on_each_pair's_order": {"agree": 1, "disagree": 0}, "mean_difference": 0.2, "mean_absolute_difference_as_percent_of_the_mean_size": 7.1, "mean_absolute_difference_in_changes_between_members_as_percent_of_their_mean_size": 28.6}, "B2GP-PLYP-D3(BJ) against ωB97M-V": {"on_each_member's_sign": {"agree": 2, "disagree": 0}, "on_each_pair's_order": {"agree": 1, "disagree": 0}, "mean_difference": 0.19, "mean_absolute_difference_as_percent_of_the_mean_size": 9.6, "mean_absolute_difference_in_changes_between_members_as_percent_of_their_mean_size": 70.1}, "CCSD(T) against ωB97M-V": {"on_each_member's_sign": {"agree": 2, "disagree": 0}, "on_each_pair's_order": {"agree": 1, "disagree": 0}, "mean_difference": 0.12, "mean_absolute_difference_as_percent_of_the_mean_size": 8.9, "mean_absolute_difference_in_changes_between_members_as_percent_of_their_mean_size": 64.9}}}, {"quantity": "the threshold at 0 K of dissociative ionisation, in eV", "methods_and_checks": ["A threshold is the least energy that an electron has to bring for the parts at rest, with no barrier or resonance calculated, and a negative one means that the step gives out energy. Single points in PySCF, in a triple-zeta basis with diffuse functions (quadruple zeta for CCSD(T)), on ωB97X-D3(BJ) structures, with a shared spin–orbit shift and, unless the value is vertical, zero-point energy. A member may never have been made. Each ion has the lowest form that any start reached. Other isomers weren't searched for, and may lie lower. The check that follows covers only the members that are marked as within it. On 16 measured thresholds of dissociative ionisation (of halomethanes, three hydrides and three carbonyls), ωB97M-V is off by a mean of 0.25 eV (2.1%), which passes the limit of 3% that was set beforehand, as do its trends."], "members": [{"member": "e⁻ + Ir(allyl) → Ir⁺ + allyl + 2 e⁻", "note": "The methods disagree on the spin of Ir⁺: the triplet is lower in ωB97M-V, by up to 0.13 eV. The relaxed Ir⁺ is taken as the quintet in every method. CCSD(T) is unsure, since its triples move it by 0.81 eV for this value. Its own record has more doubts.", "ωB97M-V": 11.77, "PBE0-D3(BJ)": 11.86, "r²SCAN-D4": 11.92, "B2GP-PLYP-D3(BJ)": 12.17, "CCSD(T)": 11.94}, {"member": "e⁻ + Ir(allyl)2 → Ir(allyl)⁺ + allyl + 2 e⁻", "ωB97M-V": 10.54, "PBE0-D3(BJ)": 10.57, "r²SCAN-D4": 10.63, "B2GP-PLYP-D3(BJ)": 10.69, "CCSD(T)": 10.67}], "agreement": {"margin": 0.05, "all methods": {"on_each_member's_sign": {"agree": 2, "disagree": 0}, "on_each_pair's_order": {"agree": 1, "disagree": 0}}, "PBE0-D3(BJ) against ωB97M-V": {"on_each_member's_sign": {"agree": 2, "disagree": 0}, "on_each_pair's_order": {"agree": 1, "disagree": 0}, "mean_difference": 0.06, "mean_absolute_difference_as_percent_of_the_mean_size": 0.5, "mean_absolute_difference_in_changes_between_members_as_percent_of_their_mean_size": 4.9}, "r²SCAN-D4 against ωB97M-V": {"on_each_member's_sign": {"agree": 2, "disagree": 0}, "on_each_pair's_order": {"agree": 1, "disagree": 0}, "mean_difference": 0.12, "mean_absolute_difference_as_percent_of_the_mean_size": 1.1, "mean_absolute_difference_in_changes_between_members_as_percent_of_their_mean_size": 4.9}, "B2GP-PLYP-D3(BJ) against ωB97M-V": {"on_each_member's_sign": {"agree": 2, "disagree": 0}, "on_each_pair's_order": {"agree": 1, "disagree": 0}, "mean_difference": 0.275, "mean_absolute_difference_as_percent_of_the_mean_size": 2.5, "mean_absolute_difference_in_changes_between_members_as_percent_of_their_mean_size": 20.3}, "CCSD(T) against ωB97M-V": {"on_each_member's_sign": {"agree": 2, "disagree": 0}, "on_each_pair's_order": {"agree": 1, "disagree": 0}, "mean_difference": 0.15, "mean_absolute_difference_as_percent_of_the_mean_size": 1.3, "mean_absolute_difference_in_changes_between_members_as_percent_of_their_mean_size": 3.3}}}, {"quantity": "the threshold at 0 K of dissociative attachment, with the electron on what remains, in eV", "methods_and_checks": ["A threshold is the least energy that an electron has to bring for the parts at rest, with no barrier or resonance calculated, and a negative one means that the step gives out energy. Single points in PySCF, in a triple-zeta basis with diffuse functions (quadruple zeta for CCSD(T)), on ωB97X-D3(BJ) structures, with a shared spin–orbit shift and, unless the value is vertical, zero-point energy. A member may never have been made. Each ion has the lowest form that any start reached. Other isomers weren't searched for, and may lie lower. Thresholds of attachment aren't checked against measurements."], "members": [{"member": "e⁻ + Ir(allyl) → Ir⁻ + allyl", "note": "The spin–orbit shift, which is only rough for a transition metal's ions, is 0.31 eV for this value.", "ωB97M-V": 1.52, "PBE0-D3(BJ)": 1.59, "r²SCAN-D4": 1.48, "B2GP-PLYP-D3(BJ)": 1.86, "CCSD(T)": 1.62}, {"member": "e⁻ + Ir(allyl)2 → Ir(allyl)⁻ + allyl", "ωB97M-V": 3.03, "PBE0-D3(BJ)": 2.89, "r²SCAN-D4": 2.77, "B2GP-PLYP-D3(BJ)": 2.86, "CCSD(T)": 2.75}], "agreement": {"margin": 0.05, "all methods": {"on_each_member's_sign": {"agree": 2, "disagree": 0}, "on_each_pair's_order": {"agree": 1, "disagree": 0}}, "PBE0-D3(BJ) against ωB97M-V": {"on_each_member's_sign": {"agree": 2, "disagree": 0}, "on_each_pair's_order": {"agree": 1, "disagree": 0}, "mean_difference": -0.035, "mean_absolute_difference_as_percent_of_the_mean_size": 4.6, "mean_absolute_difference_in_changes_between_members_as_percent_of_their_mean_size": 13.9}, "r²SCAN-D4 against ωB97M-V": {"on_each_member's_sign": {"agree": 2, "disagree": 0}, "on_each_pair's_order": {"agree": 1, "disagree": 0}, "mean_difference": -0.15, "mean_absolute_difference_as_percent_of_the_mean_size": 6.6, "mean_absolute_difference_in_changes_between_members_as_percent_of_their_mean_size": 14.6}, "B2GP-PLYP-D3(BJ) against ωB97M-V": {"on_each_member's_sign": {"agree": 2, "disagree": 0}, "on_each_pair's_order": {"agree": 1, "disagree": 0}, "mean_difference": 0.085, "mean_absolute_difference_as_percent_of_the_mean_size": 11.2, "mean_absolute_difference_in_changes_between_members_as_percent_of_their_mean_size": 33.8}, "CCSD(T) against ωB97M-V": {"on_each_member's_sign": {"agree": 2, "disagree": 0}, "on_each_pair's_order": {"agree": 1, "disagree": 0}, "mean_difference": -0.09, "mean_absolute_difference_as_percent_of_the_mean_size": 8.4, "mean_absolute_difference_in_changes_between_members_as_percent_of_their_mean_size": 25.2}}}]}